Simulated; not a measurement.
{"formula": "Sr2ZrO4", "space_group": "Pbam", "property": "point defect", "of": {"defect": "Zr vacancy"}, "method": {"name": "r²SCAN supercell at one k-point, searched from several starting structures in PBEsol, corrected for its size, and set against HSE06's band edges", "program": "VASP 6.6.1, with our DFT code for the band edges and the permittivity, and pydefect 0.10.1 for the correction"}, "notes": ["Charges from +2 to −4 were calculated, in a supercell of 84 atoms whose images lie 11.8 Å apart. There, at one mean-value k-point, away from Γ, VASP relaxed 62 defect structures with PBEsol, and then, with r²SCAN, the best at each charge that the defect held. A relaxation stops, often at its first step in the second functional, once it is predicted to gain under 4 meV more in the first or 8 meV in the second, and that gain is counted. One that runs out of steps may have up to 50 meV left. The size correction (after Kumagai and Oba) uses a static permittivity of 12 to 50 by axis.", "Each charge's spin was chosen at a k-point that splits degenerate levels, and in PBEsol unless another came close there, so a higher one may be the true one. Only the nearest neighbours are listed, so longer bonds may be left out.", "The remaining notes are on the crystal's structure and ground state.", "The gap in r²SCAN is typically 20 to 30% too narrow, by our tests."], "caution": "Some of these results are doubtful; see the notes after them.", "values": {"stable_charges": null, "transition_levels": null, "formation_energy_with_fermi_level_at_valence_band_top_eV": null, "formation_energy_with_fermi_level_in_mid_gap_eV": null}, "structure": {"cell": {"a": 6.052, "b": 10.252, "c": 3.381}, "sites": [["Sr", "4g", 0.0669, 0.3204, 0], ["Zr", "2b", 0, 0, 0.5], ["O", "4g", 0.2146, 0.0458, 0], ["O", "4h", 0.1322, 0.8139, 0.5]], "relaxed_in": "r²SCAN", "starting_structure": "a calculated one from the Open Quantum Materials Database"}, "ground_state": {"method": "r²SCAN", "program": "our DFT code", "energy_above_hull_meV_per_atom": 30, "magnetic_order": "none"}, "notes_on_the_results": {"notes": ["The band edges are HSE06's, by our DFT code, 5.1 eV apart. Aligned by the mean electrostatic potential, HSE06's valence-band top lies 0.75 eV below r²SCAN's, and its conduction-band bottom 0.30 eV above r²SCAN's, whose gap is 4.06 eV with the supercell's settings. Unless it is said below, a deep level stays put while those edges move, so its depth changes by that edge's shift.", "The defect's levels aren't settled, since at a charge of −3 a run didn't finish or didn't settle.", "The study goes on without counting those runs of the defect, so none of the numbers below is settled. As the Fermi level rises through the gap, the defect's charge goes from +1 to 0, then −2, then −3, then −4. (+1/0) lies 1.33 eV above the valence-band top and 3.78 eV below the conduction-band bottom. (0/−2) isn't settled: at a charge of −1, a further hole may well be held like the one before it, but this method can't show by how much. Whatever that state's energy, the charges 0 and −2 cross 1.46 eV above the valence-band top and 3.65 eV below the conduction-band bottom. The charge of 0 may not be stable at all, since the state at a charge of −1 may lie lower. (−2/−3) isn't settled: it comes out 1.62 eV above the valence-band top and 3.49 eV below the conduction-band bottom, but would move towards the trapped hole's level by as much as that one is too deep. The crossing (−2/−4) doesn't depend on that, and lies 2.13 eV above the valence-band top. (−3/−4) lies 2.64 eV above the valence-band top and 2.47 eV below the conduction-band bottom: its hole traps itself on a single O (one with 4 Sr neighbours). That comes from the closed shell's own orbital, counted from the band edge, which avoids the self-interaction that spreads such a carrier. This level moves with that edge, so HSE06's shift is no part of its depth.", "At a charge of −4, its 6 nearest O (at first 2.07 to 2.18 Å away) move by 0.4 to 0.6 Å outwards. At a charge of −2, with two unpaired electrons and 81% of the atoms' spin on two O, its 6 nearest O (at first 2.07 to 2.18 Å away) move by 0.3 to 0.5 Å outwards. At a charge of 0, one O atom nearby moves 2.6 Å, into the empty site, and then has 2 O at 1.49 Å. At a charge of +1, with one unpaired electron and 60% of the atoms' spin on two O, one O atom nearby moves 2.5 Å, into the empty site, and then has 2 O at 1.41 Å. At a charge of −3 the defect has the trapped hole. 88% of its orbital is on one O. The O's 4 bonds to Sr, of 2.36 Å, lengthen by between 0.10 and 0.13 Å.", "Formation energy, not settled: 2.73 eV with the Fermi level in mid-gap (4.53 eV at the valence-band top and −7.41 eV at the conduction-band bottom), under the conditions of growth that favour the defect most, with a chemical potential, counted from the element at 0 K, of −9.81 eV for Zr, in equilibrium with O₂ gas at 1000 K and 1 bar, solid SrO from the Materials Project and solid SrZrO₃ from the Materials Project. Under the conditions that favour it least, it costs 9.70 eV more. Where the energy is below zero, the defect would form until it had moved the Fermi level. These energies put the crystal 30 meV per atom above its competing phases of other formulas, which is within the functional's error, so it is taken as level with them, which narrows the chemical potentials' range or fixes them.", "At a charge of −3 the defect can capture an electron from the conduction-band bottom, which frees 2.47 eV. Its luminescence isn't settled, since its levels aren't, so these numbers are only for information. The atoms then move, by 2.4 amu^½ Å in mass-weighted distance, and give 0.91 eV to phonons, so the emission peaks at 1.56 eV. Of that relaxation, 0.31 eV is the correction for the cell's size, mostly for the ions' polarisation beyond it. The motion and its forces are only those within the cell. By the forces that set off that motion, the phonons' mean energy is 44 meV, and so the Huang–Rhys factor is 21. That makes the band 0.47 eV wide at half its height in the cold, and 0.57 eV at 300 K. The two states' parabolas cross 0.67 eV up, which is the classical barrier to capture without light. Any error in HSE06's gap passes into these energies.", "At a charge of 0 at least one starting structure didn't settle, or rearranged the whole cell, and is left out. At a charge of −2 or above, the vacancy's holes can bond the anions around it in many ways. So further starting structures brought those anions together, or moved one towards the empty site. The most promising new structures, if any, were also relaxed in r²SCAN, and count where it finds them clearly lower. A still lower one isn't ruled out.", "These further numbers aren't settled. States at a charge of +2 and −1 aren't counted, since this method can't put a further, loosely held hole on the same footing as the trapped first one. If they are counted, then by r²SCAN's own states, at +2, +1, 0, −1, −2 and −4, without the trapped one, (+2/+1) lies 0.34 eV above the valence-band top, and the metastable (−1/−2) lies 1.22 eV above the valence-band top.", "The remaining notes are on the crystal's structure and ground state.", "Another structure of this formula, one built by analogy in space group P4_2/ncm, lies 15 meV per atom below the crystal."], "on_the_method": {"known_error": "This sort of defect wasn't checked systematically, but donors' levels deeper than 0.1 eV were 0.4 eV from measured ones on average, and anion vacancies' 0.6 eV; formation energies were 0.5 eV off for Schottky and Frenkel pairs, nearly all in halides, and a like calculation of neutral oxygen vacancies was 0.8 eV off."}}, "run_times": {"this_property": ["Our DFT code, r²SCAN single point (14 atoms, 48 k-points): 11 s on 4 vCPUs (AMD EPYC).", "Our DFT code, HSE06 single point with band energies (14 atoms, 30 k-points, bands at 3 k-points): 43 s on 16 vCPUs (AMD EPYC).", "Our DFT code, r²SCAN single point with band energies (14 atoms, 135 k-points, bands at 4 k-points): 17 s on 4 vCPUs (AMD EPYC).", "Our DFT code, r²SCAN DFPT Γ-point phonons, permittivity and Born charges with their ground state (14 atoms, 48 k-points, further k-points of its own for the field's response): 21 s on 16 vCPUs (AMD EPYC).", "pydefect, finite-size charge corrections, 60 runs: 2 to 4 s each on 4 vCPUs, summing to 2.4 min.", "Its runs, timed or not, include those on the perfect crystal, and any on an element, but not those behind its hull of competing phases."]}}